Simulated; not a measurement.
{"formula": "BaAu2Ge2", "space_group": "I4/mmm", "property": "orbital make-up of the electronic states", "method": {"name": "r²SCAN, with Löwdin's projections of the states", "program": "our DFT code", "known_error": "In our tests on 61 crystals, our DFT code and VASP agreed within 0.05 eV on a centre and 1 point on a share nine times in ten, but another choice of orbitals often changes a share by 10 to 60% of itself, and typically moves a centre by 0.1 eV, or by 0.3 for an early metal's d and 0.7 for a metal's p."}, "notes": ["Our DFT code projects the states on free atoms' orbitals, made orthogonal by Löwdin's method, and our own script averages over energy, so counts and shares are approximate.", "A shell's centre is the mean energy of the middle 80% of its filled states, over all its element's atoms, and its marks are the means around their 10% and 90% points. Its count includes its share of the bonds, so a formally empty shell has one too.", "Energies are from the Fermi level, and states are counted down to −12 eV, or −17 for Ba 5p, Ge 4s and Ge 4p. A shell may have gaps between its marks, so its centre is a mean and needn't be a level. Weight in a distant band can pull a mark far out, and the centre too.", "Densities of states are of both spins, and are converged to about 5%, except beside narrow peaks and in dips. Those at the Fermi level are averaged over about 0.1 eV, so beside a steep edge they take in its tail.", "The rest of the states lies in shells that aren't named, such as most elements' outer s, or in no orbital, as between the atoms. Most metals' empty p shells aren't projected on, so their neighbours' counts and shares take in part of that weight.", "The empty d shell of Ba is projected on for the shares, and not for the counts.", "The d shell of Ba is wide enough to take in part of the neighbours' states, so its weight at the Fermi level can be too high.", "These states are calculated without spin–orbit coupling, which would split Au 5d and Ba 5p."], "caution": "The crystal's structure or ground state is in some doubt; see the notes after the results.", "values": {"filled_shells": {"Ba 5p": {"electrons_per_atom": 6.0, "centre_eV": -13.47, "lower_mark_eV": -13.6, "upper_mark_eV": -12.6}, "Au 5d": {"electrons_per_atom": 9.6, "centre_eV": -4.92, "lower_mark_eV": -6.0, "upper_mark_eV": -3.3}, "Ge 4s": {"electrons_per_atom": 1.7, "centre_eV": -8.17, "lower_mark_eV": -10.5, "upper_mark_eV": -2.2}, "Ge 4p": {"electrons_per_atom": 3.0, "centre_eV": -3.09, "lower_mark_eV": -7.1, "upper_mark_eV": -0.5}}, "states_at_the_fermi_level_per_eV_per_atom": 0.47, "mean_states_per_eV_per_atom_in_ranges_from_the_fermi_level": {"−1.5 to 0 eV": 0.49, "−0.3 to 0 eV": 0.48, "0 to 0.3 eV": 0.43, "0 to 1.5 eV": 0.35}, "shares_at_the_fermi_level_percent": {"Ge 4p": 47, "Ba 5d": 21, "Au 5d": 11, "Ge 4s": 7, "the rest": 14}, "states_at_the_fermi_level_per_eV_per_atom_of_its_element": {"Ba 5d": 0.49, "Au 5d": 0.13, "Ge 4s": 0.081, "Ge 4p": 0.54}}, "structure": {"cell": {"a": 4.674, "c": 10.665}, "sites": [["Ba", "2a", 0, 0, 0], ["Au", "4e", 0, 0, 0.3641], ["Ge", "4d", 0, 0.5, 0.25]], "relaxed_in": "r²SCAN", "starting_structure": "a calculated one from the Alexandria database"}, "ground_state": {"method": "r²SCAN", "program": "our DFT code", "energy_above_hull_meV_per_atom": 47, "magnetic_order": "none"}, "notes_on_the_results": {"notes": ["Within 1.5 eV of the Fermi level the density of states, per eV and atom and averaged over about 0.1 eV, is highest (0.58) at the lower end of that range. Within 1.5 eV of the Fermi level it is lowest (0.27) at +1.25 eV.", "The remaining notes are on the crystal's structure and ground state.", "Another structure of this formula, one built by analogy with a form of BaAu₂Sn₂, in space group P4/nmm, lies 39 meV per atom below the crystal."]}, "run_times": {"this_property": ["Our DFT code, r²SCAN single point with density of states, 2 runs (5 atoms, 8×8×8 k-mesh, 15×15×15 k-mesh for the density of states): 26 to 48 s each on 4 vCPUs.", "Of these, the runs added for the analysis of the shells (methods run: r²SCAN) used 1.7 vCPU-minutes.", "Of these, the runs added for the analysis of the Fermi level (methods run: r²SCAN) used 3.2 vCPU-minutes.", "A calculation may also rest on runs that weren't added for it."]}}